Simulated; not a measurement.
{"formula": "Cu2NiSbS4", "space_group": "I-42m", "property": "magnetic moments under pressure", "method": {"name": "r²SCAN, from cells of slightly less and more volume with the shape and atoms relaxed, at 0 K", "program": "dft", "known_error": "In our tests of r²SCAN on three strongly magnetic metals, the net moment's fall with pressure was within 12% of the measured one in two of them, but three times too small in YFe₂, and in 29 crystals whose d ln m/d ln V was 1 or more, another meta-GGA found no magnetic order in half, and typically differed by a factor of two in the rest."}, "notes": ["The values leave out spin–orbit coupling.", "The remaining notes are on the crystal's structure and ground state.", "Without a U, r²SCAN can turn an insulating sulfide or selenide with moments into a metal, as r²SCAN did GaV₄S₈ in our tests, though most such metals had no gap in HSE06 either.", "r²SCAN can give a metal moments that are too large, or that the real one lacks, and can choose the wrong order."], "structure": {"cell": {"a": 5.461, "c": 10.321}, "sites": [["Cu", "4d", 0, 0.5, 0.25], ["Ni", "2a", 0, 0, 0], ["Sb", "2b", 0, 0, 0.5], ["S", "8i", 0.2289, 0.2289, 0.1302]], "relaxed_in": "r²SCAN", "starting_structure": "a calculated one from the Alexandria database"}, "values": {"log_moment_slope_with_log_volume": 3.02, "hydrostatic_bulk_modulus_GPa": 70.6}, "ground_state": {"method": "r²SCAN", "program": "dft", "energy_above_hull_meV_per_atom": 95, "magnetic_order": "antiferromagnetic"}, "notes_on_the_results": {"notes": ["With 2% less and more volume (steps of 0.02 in ln V), and the shape and atoms relaxed, in the same magnetic order, the pressure changes by +1.48 and −1.35 GPa, which is a bulk modulus of 70.6 GPa. Each 1% of volume changes a by 0.28% and c by 0.45%.", "The integral of the spin density's size, which is 0.16 μB per atom, changes by −6.09% when squeezed and by +5.99% when stretched, so d ln m/d ln V is 3.02."]}, "run_times": {"this_property": ["r²SCAN relaxation in a fixed cell, 8 runs (16 atoms, 300 k-points, spin-polarised): from 56 s (2 steps) to 3.0 min (5 steps) on 16 vCPUs (Intel Xeon), summing to 16 min."]}}